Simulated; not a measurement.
{"formula": "CuCrTe4", "space_group": "C2/m", "property": "relaxed structure and formation energy", "method": {"name": "r²SCAN+rVV10", "program": "dft"}, "notes": ["A learned potential took the relaxation's first steps, and DFT finished it. No distortion of lower symmetry was looked for, except any that an order of spins or orbitals brings, so the crystal may be unstable against one.", "The values with spin–orbit coupling rest on a further run, with no atom moved and the spins started along c. All the others leave it out.", "The hull is built from a list of measured and predicted phases of these elements, in the same method. Most of those were relaxed by a learned potential and then loosely by DFT, which in a few left the potential's cell as it was.", "In our tests the cohesive energies of 22 transition metals missed by 0.4 eV per atom on average, and a compound carries its elements' errors in proportion.", "The states at the Fermi level are averaged over about 0.1 eV.", "A label such as Te1 counts that element's sites, in the structure's order.", "The formation energy is relative to fcc Cu, antiferromagnetic bcc Cr and trigonal Te.", "r²SCAN+rVV10 can give a metal moments that are too large, or that the real one lacks, and can choose the wrong order."], "structure": {"cell": {"a": 12.622, "b": 3.995, "c": 7.118, "beta": 121.53}, "sites": [["Cu", "2a", 0, 0, 0], ["Cr", "2d", 0, 0.5, 0.5], ["Te", "4i", 0.1152, 0, 0.4137], ["Te", "4i", 0.3526, 0, 0.0557]], "relaxed_in": "r²SCAN+rVV10", "before_relaxation": {"source": "a calculated one from the Alexandria database", "space_group": "C2/m", "cell": {"a": 12.707, "b": 4.009, "c": 7.245, "beta": 121.96}, "sites": [["Cu", "2a", 0, 0, 0], ["Cr", "2d", 0, 0.5, 0.5], ["Te", "4i", 0.1143, 0, 0.4141], ["Te", "4i", 0.3546, 0, 0.0614]]}}, "values": {"formation_energy_eV_per_atom": -0.185, "energy_above_hull_meV_per_atom": 54, "cohesive_energy_eV_per_atom": 3.17, "band_gap_eV": 0.0, "states_at_fermi_level_per_eV_per_atom": 0.23, "unenhanced_sommerfeld_coefficient_mJ_per_K2_per_mol_of_atoms": 0.55, "density_g_per_cm3": 6.8, "volume_Å3_per_atom": 25.49, "magnetic_order": "antiferromagnetic", "kind_of_order_is_decided_in_this_method": true, "net_moment_μB_per_formula_unit": 0.0, "formation_energy_with_spin_orbit_eV_per_atom": -0.182, "band_gap_with_spin_orbit_eV": 0.0, "states_at_fermi_level_with_spin_orbit_per_eV_per_atom": 0.25, "dimensions_of_bonding": 3, "is_polar": false, "nearest_neighbours_Å": {"Cu–Te": 2.51, "Cr–Te": 2.7}, "neighbours": {"Cu": "6 Te (2 at 2.51 and 4 at 2.90 Å, the nearest two 180° apart) [CuTe₆ octahedron, uneven bonds, angles 82 to 98°]", "Cr": "6 Te (2 at 2.70 and 4 at 2.72 Å) [CrTe₆ octahedron, angles 82 to 98°]", "Te1": "1 Cu at 2.51 Å and 2 Cr at 2.72 Å", "Te2": "1 Cr at 2.70 Å, 2 Cu at 2.90 Å and 2 Te at 3.03 Å"}, "shortest_distances_of_other_pairs_Å": {"Cu–Cu": 3.99, "Cr–Cr": 3.99}, "lowest_mixture_of_other_formulas": [{"formula": "CuCr2Te4", "space_group": "Fd-3m", "share_of_atoms": 0.583, "formation_energy_eV_per_atom": -0.391, "structure_is_from": "the Materials Project"}, {"formula": "Te", "share_of_atoms": 0.25}, {"formula": "CuTe", "space_group": "Pmmn", "share_of_atoms": 0.167, "formation_energy_eV_per_atom": -0.069, "structure_is_from": "the Materials Project"}], "energy_above_that_mixture_meV_per_atom": 54}, "notes_on_the_results": {"notes": ["Through its 6 Te, Cu shares edges with 2 Cu and 4 Cr. Through its 6 Te, Cr shares edges with 4 Cu and 2 Cr.", "Another structure of this formula, one built by analogy with a form of AuCrTe₄, in space group P2/m, lies 29 meV per atom below the crystal. That structure has a formation energy of −0.214 eV per atom and 26.1 Å³ per atom, and is listed with 6 atoms in its primitive cell. On its own mesh of k-points, that structure's gap is zero in r²SCAN+rVV10 (a full calculation may find another magnetic order, and a gap that differs by about 1 eV).", "Its electrons could fill whole bands, but these overlap the next by at least 1.18 eV."], "on_the_method": {"known_error": "On compounds with a large volume per atom in our tests, it missed measured formation enthalpies by 0.06 eV per atom and volumes by 1.7% on average. Its competing phases and elements may have used any of our builds. Put on one zero, their energies agreed within 0.13 meV per atom in nine of ten, but about one magnetic run in fifty ended in another state."}}, "run_times": {"relaxation_and_ground_state": ["The learned potential PET-OMat, first guess at the structure, which DFT may not use (6 atoms): 13 s on 4 vCPUs (AMD EPYC).", "r²SCAN+rVV10 single point (6 atoms, 72 k-points, spin-polarised): 12 s on 4 vCPUs (Intel Xeon).", "r²SCAN+rVV10 single point, 11 runs (spin-polarised): from 6 s (6 atoms, 360 k-points, light settings) to 20 s (12 atoms, 320 k-points) on 16 vCPUs (AMD EPYC), summing to 2.3 min.", "r²SCAN+rVV10 relaxation, 2 runs (spin-polarised): 16 s (6 atoms, 240 k-points, 6 steps) and 55 s (12 atoms, 320 k-points, 5 steps) on 16 vCPUs.", "r²SCAN+rVV10 single point with band energies (12 atoms, 320 k-points, bands at 232 k-points, spin-polarised): 63 s on 16 vCPUs (AMD EPYC).", "r²SCAN+rVV10 single point with density of states (12 atoms, 100 k-points, 800-point k-mesh for the density of states, spin-polarised): 37 s on 16 vCPUs (AMD EPYC).", "r²SCAN+rVV10+SOC single point with density of states (12 atoms, 100 k-points, 800-point k-mesh for the density of states): 2.1 min on 16 vCPUs (AMD EPYC).", "Together these used 2.0 vCPU-hours."]}}